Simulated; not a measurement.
{"formula": "OsAs2", "space_group": "Pnnm", "property": "the gap and the moments in a hybrid functional", "method": {"name": "a hybrid functional, starting from the crystal as relaxed in r²SCAN", "program": "dft", "settings": {"hybrid": "r2SCANh"}, "run_in": "r²SCANh", "as_run": ["The DFT code calculated the crystal as relaxed in r²SCAN, with no atom moved, in r²SCANh, which has 10% exact exchange at every range, with the rest of exchange and correlation from r²SCAN."], "in_general": "Bands and any moments are made self-consistent in the hybrid from the ground state's magnetic order, with atoms held and without spin–orbit coupling. The less a crystal screens, the more exact exchange it needs. In our tests against 125 nonmagnetic solids' measured gaps, HSE06 was mostly nearer where PBE0 gave under 5 eV, which averaged 0.5 too wide. PBE0 was nearer above. Beyond 6.5 eV both fell short. The DFT code gives the levels and the moments, and our own scripts find the band edges among them."}, "notes": ["The DFT code calculated the crystal as relaxed in r²SCAN, with no atom moved, in r²SCANh, which has 10% exact exchange at every range, with the rest of exchange and correlation from r²SCAN."], "structure": {"cell": {"a": 5.42, "b": 6.208, "c": 3.041}, "sites": [["Os", "2a", 0, 0, 0], ["As", "4g", 0.171, 0.3664, 0]], "relaxed_in": "r²SCAN", "starting_structure": "a measured one from the Crystallography Open Database"}, "values": {"band_gap_by_r²SCANh_in_eV": 1.28}, "notes_on_the_results": {"notes": ["Band gap (r²SCANh): 1.28 eV, indirect, from a point near k = (0, 0.37, 0.19) to a point near k = (0, 0, 0.21). The least direct gap is 1.57 eV, at a point near k = (0.01, 0.25, 0.22). r²SCAN's own gap is 0.80 eV, and its least direct gap is 1.06 eV. Here k is in the reciprocal axes of the conventional cell."]}, "run_times": {"this_calculation": ["r²SCANh single point (6 atoms, 180 k-points): 16 s on 16 vCPUs (AMD EPYC).", "r²SCANh single point with band energies (6 atoms, 180 k-points, bands at 9 k-points): 28 s on 16 vCPUs (Intel Xeon).", "Together these used 12 vCPU-minutes."]}}